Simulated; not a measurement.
{"formula": "MnTa2O6", "space_group": "Pbcn", "property": "magnetic ordering temperature, exchange couplings and magnons", "method": {"name": "r²SCAN+U (U = 1.7 eV on Mn) fit to collinear orders' energies, with a classical Monte Carlo", "program": "The DFT code and UppASD 6.0.2", "known_error": "On oxides and fluorides with a U it was mostly too low, and came within a quarter of the measured ordering temperature for 7 of 9 in our first test but only 1 of 11 in a second, where it gave 0.1 to 2 times the measured one, and it was far too high for a ferromagnetic iodide."}, "notes": ["These values belong to the calculated collinear order, which may well not be the real one, and another order would have others.", "The couplings are from the energies of collinear orders, with the relaxed crystal held. 13 runs were made, in cells of up to 72 atoms. The k-meshes have 12 to 24 points.", "The Curie–Weiss temperature is much rougher than an ordering temperature, and can have the wrong sign where couplings compete.", "A coupling's neighbours are the number of such pairs that an atom of its first site has, on average.", "With the same couplings, quantum spins S would have mean-field and Curie–Weiss temperatures (S + 1)/S times as large as these classical ones.", "With a U the couplings and magnons may still be too strong. Classical spins order too low, which can hide that in the temperature.", "The values leave out spin–orbit coupling.", "The remaining notes are on the crystal's structure and ground state.", "In our tests on oxides of divalent Mn or Ni, the gap in r²SCAN with a U was mostly too narrow, by up to 1.8 eV.", "r²SCAN+U can choose the wrong magnetic order, or give one to a crystal that really has none."], "caution": "Some of these results are doubtful; see the notes after them.", "values": {"neel_temperature_K": null, "mean_field_temperature_K": null, "curie_weiss_temperature_K": -11, "model_keeps_the_order": null, "magnon_bandwidth_meV": null, "mean_spins_with_what_they_induce_μB": {"Mn": 5.0}, "chief_couplings": [{"pair": "Mn–Mn", "distance_Å": 3.24, "neighbours": 2, "spins": "opposed", "J_meV": -0.91}, {"pair": "Mn–Mn", "distance_Å": 4.56, "neighbours": 2, "spins": "opposed", "J_meV": -0.2}, {"pair": "Mn–Mn", "distance_Å": 5.09, "neighbours": 2, "spins": "parallel", "J_meV": -0.33}]}, "measured": ["Measured: Curie-Weiss temperature -22 K (ceramic, Curie-Weiss fit 90-300 K)."], "structure": {"cell": {"a": 14.458, "b": 5.787, "c": 5.091}, "sites": [["Mn", "4c", 0, 0.1732, 0.25], ["Ta", "8d", 0.1624, 0.3234, 0.7354], ["O", "8d", 0.0821, 0.1172, 0.5956], ["O", "8d", 0.0996, 0.4014, 0.0589], ["O", "8d", 0.2442, 0.3716, 0.4101]], "relaxed_in": "r²SCAN+U (U = 1.7 eV on Mn)", "starting_structure": "a measured one from the Crystallography Open Database"}, "ground_state": {"method": "r²SCAN+U", "program": "dft", "energy_above_hull_meV_per_atom": 0, "magnetic_order": "antiferromagnetic"}, "notes_on_the_results": {"notes": ["They are fitted to E = −Σ J e·e over pairs of unit vectors, so a positive J favours parallel spins. There are 5 couplings, out to 7.7 Å, which take in those of longer bonds. Of the couplings, 2 are too small to tell from none, and taken as none. The fit misses the energies by 0.08 meV per spin, where those energies span 2.3 meV per spin. So large a misfit could hide weak couplings that matter, so the results are rough.", "All of one atom's couplings add up to: Mn +1.56 meV. In such a sum each counts as positive where it favours this order. In the model, parallel spins lie 2.2 meV per spin above this order, with the structure held.", "Cooled in UppASD, the model ends in a spiral or canted state, 0.02 meV per spin below this order. That gain is 2.1% of the cooled state's energy. In that state the Mn–Mn pairs at 3.24 Å that are opposed in this order have a mean cosine of −0.84, and the Mn–Mn pairs at 5.09 Å that are parallel in this order have a mean cosine of +0.42. The gain is under twice what the fit misses its own energies by, so it doesn't show which state is really lower.", "In a classical Monte Carlo (UppASD) the cooled state orders at 0.91 K, against 6.2 K in mean field. Since that state isn't the collinear order that was calculated, neither of its temperatures is given as a value. In one direction its order has next to no stiffness, since its layers or chains are hardly coupled or since couplings cancel, and a lone layer or chain of such spins never quite orders. So the Monte Carlo's figure is only an estimate: the temperature at which the order spreads across the finite sample that was simulated, or across one of its layers. Whether and where the real crystal orders would depend on its anisotropy and on quantum fluctuations, which are left out."]}, "run_times": {"this_property": ["r²SCAN+U single point, 3 runs (36 atoms, 24 k-points, spin-polarised): 35 to 57 s each on 4 vCPUs (AMD EPYC), summing to 2.5 min.", "r²SCAN+U single point, 10 runs (spin-polarised): from 13 s (36 atoms, 24 k-points) to 64 s (72 atoms, 16 k-points) on 16 vCPUs (AMD EPYC), summing to 5.1 min.", "UppASD, classical Heisenberg Monte Carlo temperature scan with the model's ground state (4 spins and 12 couplings per cell, supercells of some thousands of spins): 33 s on 16 vCPUs (Intel Xeon).", "Together these used 1.7 vCPU-hours."]}}